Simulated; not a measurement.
{"material": "amorphous Y₀.₆Si₀.₄O₁.₇ on SiGe", "family": "amorphous insulators on silicon, germanium and other cubic channels", "design": {"channel": "SiGe", "host": "Y", "guest": "Si", "share": 0.4, "nitrogen": 0}, "what": "one periodic stack of amorphous Y₀.₆Si₀.₄O₁.₇ and SiGe(001), with two interfaces", "formula": "Y28Ge44O96Si63", "method": "A stack is periodic, with two abrupt interfaces on SiGe(001), and has no native oxide, interlayer, hydrogen or fixed charge. The insulator has just enough extra anions to take the electrons of the faces' cut bonds. The channel is an unstrained, ordered cell of eight atoms, and not a random alloy. The insulator was melted and quenched between the faces by the learned potential PET-MAD, with every mass set to 25 u, under restraints that keep the channel whole, its back bonds free of anions, the anions apart and the film unpolarised. Then r²SCAN relaxed it for up to about eight steps at one k-point, with the channel's inner planes held, and lined up the two sides by the potentials at their atoms. The insulator's edges are medians over 6 cells of the glass alone, which PET-MAD quenched and r²SCAN relaxed. They are from PBE0 with 1/ε∞ of exact exchange, in one snapshot of PET-MAD's zero-point and 300 K vibrations. The channel's edges are HSE06's at r²SCAN's lattice, with the valence edge raised as spin–orbit coupling raises r²SCAN's. The code is our DFT code, but for the channel's lattice and spin–orbit shift and the glass's ε∞, which are VASP's.", "check_against_measurements": {"summary": "This method failed its check, against internal photoemission from one group on 12 channels and photoemission from seven groups on silicon. Between channels, a change in the insulator's conduction edge over the channel's valence edge was 0.68 eV off (root mean square), where 0.5 was allowed and predicting no change gives 0.70. A change of insulator was 0.69 eV off for electrons, against 0.64, and 0.87 for holes, against 0.92. Without silica, both were about twice as far off as predicting no change. Against internal photoemission, the conduction edges of insulators other than silica lay 0.5 eV too low on silicon, on average, and 0.5 eV too high on germanium. Barriers for holes were 0.7 eV too high on average, and Al₂O₃'s and HfO₂'s on silicon 0.9 to 2.3 eV too high. Nine of the alloy channels weren't compared, SiGe among them. The channel's gap, which the barrier for electrons subtracts, is unchecked, as are the density, the permittivity and the bonds.", "properties": {}}, "caveats": ["The potential feels no long-range field, and it sets where the ions near the interface end up, and so the interface's dipole. Melting eight pairs again in r²SCAN moved their mean barriers by up to 0.7 eV, and the standard errors leave that out.", "A stack has a gap if r²SCAN gives it over 0.3 eV at its one k-point. The others are averaged in, and the mean is unsound if they are the majority.", "By our own rule, a cell is partly crystallised if its cations' strongest Bragg peak is over half a perfect crystal's. Glassy ones have 0.15 to 0.4 of it, and some lie between.", "The hybrid's gaps of these glasses can miss those of real films by about 2 eV either way. Silica's is 9.9 eV against a measured 8.9 (Afanas'ev and Stesmans, 2000)."], "this_stack": {"electron_barrier_ev": 2.399, "hole_barrier_ev": 3.627, "r2scan_gap_at_one_k_point_ev": 1.027}, "mean_of_all_stacks": {"electron_barrier_ev": 2.466, "hole_barrier_ev": 3.56, "percent_with_a_gap": 90.0}, "partly_crystallised": false, "strongest_bragg_peak_of_the_cations": 0.155, "mean_atom_of_the_channel_faces": {"bonds_to_insulator_anions": 2.062, "bonds_to_insulator_cations": 0.0, "bonds_along_the_face": 0.0, "share_with_under_four_bonds": 0.0}, "largest_force_left_ev_angstrom": 0.331, "quench_ps": 13.8, "structure_from_learned_potential": {"lattice_angstrom": [[11.106, 0.0, 0.0], [0.0, 11.106, 0.0], [0.0, 0.0, 32.201]], "sites_fractional": [["Si", 0.0198, 0.9963, 0.4396], ["Ge", 0.2366, 0.213, 0.4434], ["Si", 0.0309, 0.5089, 0.4344], ["Ge", 0.2303, 0.7275, 0.4224], ["Si", 0.5274, 0.017, 0.436], ["Ge", 0.7345, 0.2312, 0.4315], ["Si", 0.5124, 0.4915, 0.427], ["Ge", 0.7209, 0.7083, 0.4315], ["Si", 0.1248, 0.3609, 0.3933], ["Ge", 0.3833, 0.1192, 0.3923], ["Si", 0.1114, 0.8739, 0.3869], ["Ge", 0.3852, 0.616, 0.3857], ["Si", 0.6247, 0.3653, 0.3847], ["Ge", 0.889, 0.117, 0.3938], ["Si", 0.6184, 0.8693, 0.3914], ["Ge", 0.8822, 0.6096, 0.3908], ["Si", 0.0024, 0.2452, 0.3474], ["Ge", 0.2469, 0.0002, 0.3469], ["Si", 0.9951, 0.7447, 0.3453], ["Ge", 0.2451, 0.4917, 0.3465], ["Si", 0.4972, 0.2451, 0.3448], ["Ge", 0.7508, 0.9972, 0.3485], ["Si", 0.5026, 0.7505, 0.3449], ["Ge", 0.7485, 0.4973, 0.3449], ["Si", 0.1223, 0.125, 0.3018], ["Ge", 0.3778, 0.375, 0.3018], ["Si", 0.1223, 0.625, 0.3018], ["Ge", 0.3778, 0.875, 0.3018], ["Si", 0.6223, 0.125, 0.3018], ["Ge", 0.8778, 0.375, 0.3018], ["Si", 0.6223, 0.625, 0.3018], ["Ge", 0.8778, 0.875, 0.3018], ["Si", 0.0027, 0.0, 0.2587], ["Ge", 0.2472, 0.25, 0.2587], ["Si", 0.0027, 0.5, 0.2587], ["Ge", 0.2472, 0.75, 0.2587], ["Si", 0.5027, 0.0, 0.2587], ["Ge", 0.7472, 0.25, 0.2587], ["Si", 0.5027, 0.5, 0.2587], ["Ge", 0.7472, 0.75, 0.2587], ["Si", 0.1223, 0.375, 0.2156], ["Ge", 0.3778, 0.125, 0.2156], ["Si", 0.1223, 0.875, 0.2156], ["Ge", 0.3778, 0.625, 0.2156], ["Si", 0.6223, 0.375, 0.2156], ["Ge", 0.8778, 0.125, 0.2156], ["Si", 0.6223, 0.875, 0.2156], ["Ge", 0.8778, 0.625, 0.2156], ["Si", 0.0027, 0.25, 0.1725], ["Ge", 0.2472, 0.0, 0.1725], ["Si", 0.0027, 0.75, 0.1725], ["Ge", 0.2472, 0.5, 0.1725], ["Si", 0.5027, 0.25, 0.1725], ["Ge", 0.7472, 0.0, 0.1725], ["Si", 0.5027, 0.75, 0.1725], ["Ge", 0.7472, 0.5, 0.1725], ["Si", 0.1223, 0.125, 0.1293], ["Ge", 0.3778, 0.375, 0.1293], ["Si", 0.1223, 0.625, 0.1293], ["Ge", 0.3778, 0.875, 0.1293], ["Si", 0.6223, 0.125, 0.1293], ["Ge", 0.8778, 0.375, 0.1293], ["Si", 0.6223, 0.625, 0.1293], ["Ge", 0.8778, 0.875, 0.1293], ["Si", 0.0001, 0.0056, 0.0886], ["Ge", 0.2456, 0.2513, 0.0825], ["Si", 0.0033, 0.5026, 0.0854], ["Ge", 0.2552, 0.7427, 0.0858], ["Si", 0.5042, 0.0035, 0.0847], ["Ge", 0.7545, 0.2368, 0.0868], ["Si", 0.5066, 0.5027, 0.0867], ["Ge", 0.7403, 0.75, 0.0841], ["Si", 0.13, 0.3937, 0.0391], ["Ge", 0.3859, 0.1299, 0.0385], ["Si", 0.1184, 0.8736, 0.0505], ["Ge", 0.4067, 0.6401, 0.04], ["Si", 0.6263, 0.3684, 0.0486], ["Ge", 0.9067, 0.1434, 0.0419], ["Si", 0.625, 0.8867, 0.0393], ["Ge", 0.8772, 0.6252, 0.0426], ["Si", 0.0213, 0.322, 0.982], ["Ge", 0.259, 0.9724, 0.0053], ["Si", 0.9858, 0.7728, 0.0055], ["Ge", 0.2804, 0.5155, 0.9968], ["Si", 0.4878, 0.2899, 0.0005], ["Ge", 0.7888, 0.9909, 0.0022], ["Si", 0.4931, 0.7919, 0.9906], ["Ge", 0.7735, 0.4622, 0.0042], ["Y", 0.4138, 0.5948, 0.6566], ["O", 0.3306, 0.0913, 0.8012], ["O", 0.7246, 0.3374, 0.8998], ["O", 0.4053, 0.2755, 0.5783], ["O", 0.9878, 0.459, 0.4779], ["Y", 0.6109, 0.6227, 0.5223], ["O", 0.5114, 0.46, 0.9071], ["O", 0.4831, 0.7256, 0.7053], ["Si", 0.2904, 0.6414, 0.8035], ["O", 0.0809, 0.4029, 0.9438], ["Si", 0.7194, 0.6373, 0.6571], ["O", 0.2553, 0.6215, 0.7541], ["Y", 0.852, 0.1789, 0.9143], ["O", 0.3578, 0.147, 0.7183], ["O", 0.2772, 0.2205, 0.4983], ["O", 0.1527, 0.9497, 0.8272], ["O", 0.7494, 0.9919, 0.7635], ["O", 0.9373, 0.6597, 0.8173], ["O", 0.2662, 0.7854, 0.4735], ["O", 0.6342, 0.1107, 0.4476], ["Si", 0.2953, 0.7055, 0.516], ["Y", 0.3347, 0.3572, 0.9116], ["Si", 0.7216, 0.3675, 0.7668], ["Y", 0.2189, 0.2394, 0.8268], ["O", 0.9124, 0.7513, 0.5776], ["O", 0.7859, 0.2534, 0.5743], ["O", 0.2869, 0.5706, 0.9439], ["O", 0.4594, 0.9724, 0.4767], ["O", 0.5923, 0.0096, 0.69], ["O", 0.2383, 0.0284, 0.5681], ["O", 0.8258, 0.4656, 0.7764], ["O", 0.7436, 0.0405, 0.9513], ["O", 0.1722, 0.6384, 0.5305], ["O", 0.7995, 0.0643, 0.8638], ["O", 0.2173, 0.4216, 0.5598], ["Y", 0.9105, 0.9308, 0.6404], ["O", 0.3568, 0.8536, 0.9832], ["O", 0.5963, 0.4068, 0.745], ["Y", 0.814, 0.4582, 0.8482], ["O", 0.9985, 0.2105, 0.5534], ["Y", 0.8362, 0.8625, 0.5279], ["O", 0.2479, 0.5016, 0.6862], ["O", 0.5657, 0.7952, 0.8503], ["O", 0.1832, 0.9643, 0.7404], ["O", 0.1815, 0.3985, 0.8707], ["O", 0.4928, 0.1549, 0.6412], ["Si", 0.0416, 0.6536, 0.8512], ["O", 0.5556, 0.7722, 0.9456], ["O", 0.3609, 0.9565, 0.6605], ["O", 0.2489, 0.6242, 0.6066], ["O", 0.2581, 0.2178, 0.6379], ["Y", 0.4705, 0.3861, 0.8043], ["O", 0.3347, 0.7784, 0.7985], ["O", 0.2284, 0.1792, 0.9094], ["O", 0.9337, 0.1385, 0.6305], ["O", 0.2965, 0.3497, 0.7771], ["O", 0.7272, 0.3006, 0.6609], ["Y", 0.6593, 0.9334, 0.8976], ["O", 0.769, 0.2466, 0.7436], ["O", 0.1311, 0.6128, 0.4404], ["O", 0.5292, 0.1841, 0.7695], ["O", 0.6087, 0.5877, 0.4502], ["Si", 0.8756, 0.9594, 0.7412], ["O", 0.801, 0.5292, 0.5599], ["O", 0.567, 0.4511, 0.5478], ["O", 0.3981, 0.2905, 0.8549], ["Y", 0.3863, 0.9251, 0.8379], ["O", 0.5518, 0.0323, 0.8556], ["Y", 0.8872, 0.3659, 0.5234], ["Si", 0.18, 0.6128, 0.7086], ["Si", 0.5869, 0.8109, 0.6053], ["O", 0.6507, 0.7834, 0.5613], ["O", 0.4677, 0.9527, 0.7605], ["Si", 0.6227, 0.3933, 0.9293], ["O", 0.8887, 0.868, 0.986], ["O", 0.0739, 0.7047, 0.9747], ["O", 0.4376, 0.4074, 0.4577], ["Si", 0.1685, 0.554, 0.5726], ["Y", 0.6377, 0.8313, 0.7267], ["O", 0.0912, 0.2414, 0.6994], ["Y", 0.6757, 0.1153, 0.8115], ["Y", 0.5863, 0.2396, 0.7008], ["O", 0.9554, 0.3187, 0.8772], ["O", 0.5621, 0.2781, 0.9561], ["O", 0.0878, 0.1491, 0.7869], ["O", 0.8479, 0.5972, 0.636], ["Y", 0.1741, 0.0668, 0.6804], ["O", 0.7503, 0.7377, 0.4848], ["O", 0.8752, 0.348, 0.98], ["O", 0.3714, 0.3726, 0.9857], ["Y", 0.2565, 0.3255, 0.7125], ["Si", 0.1247, 0.1009, 0.9302], ["O", 0.1802, 0.9827, 0.9549], ["O", 0.7278, 0.6382, 0.7062], ["Y", 0.3934, 0.4014, 0.5229], ["Si", 0.3952, 0.2584, 0.6274], ["Y", 0.484, 0.6529, 0.8885], ["O", 0.9261, 0.0451, 0.704], ["O", 0.6135, 0.5544, 0.6381], ["Si", 0.4971, 0.0105, 0.6522], ["O", 0.6832, 0.4946, 0.9598], ["O", 0.4062, 0.6123, 0.5134], ["Si", 0.695, 0.7361, 0.8347], ["Si", 0.0561, 0.4116, 0.8938], ["O", 0.7886, 0.8194, 0.862], ["O", 0.3987, 0.566, 0.8256], ["O", 0.8548, 0.0109, 0.5736], ["Y", 0.9597, 0.9262, 0.8525], ["O", 0.9742, 0.9427, 0.7792], ["O", 0.7744, 0.295, 0.4785], ["O", 0.5594, 0.9534, 0.6108], ["O", 0.4611, 0.7441, 0.6142], ["Y", 0.1953, 0.2137, 0.5672], ["O", 0.2315, 0.7285, 0.6825], ["O", 0.3485, 0.7941, 0.8882], ["O", 0.142, 0.0709, 0.4564], ["O", 0.6915, 0.7808, 0.6425], ["O", 0.0389, 0.184, 0.9628], ["O", 0.7121, 0.7397, 0.7852], ["O", 0.0964, 0.9248, 0.6405], ["Y", 0.2047, 0.765, 0.9298], ["Si", 0.1153, 0.0083, 0.7828], ["O", 0.3218, 0.8187, 0.5458], ["Y", 0.665, 0.3876, 0.6026], ["O", 0.6852, 0.327, 0.8153], ["Si", 0.8898, 0.1525, 0.5822], ["Y", 0.9, 0.2381, 0.6899], ["O", 0.1711, 0.6224, 0.8315], ["Y", 0.334, 0.8229, 0.7312], ["O", 0.8537, 0.8355, 0.7151], ["O", 0.6822, 0.6007, 0.8551], ["Y", 0.8786, 0.648, 0.7505], ["Y", 0.2633, 0.8396, 0.611], ["Si", 0.8975, 0.6091, 0.588], ["O", 0.9942, 0.5413, 0.8817], ["O", 0.0412, 0.6008, 0.7181], ["O", 0.0178, 0.0532, 0.9008], ["O", 0.9534, 0.9337, 0.4782], ["O", 0.0563, 0.7685, 0.8818], ["O", 0.0247, 0.5358, 0.5844], ["Si", 0.4172, 0.0922, 0.7609], ["O", 0.4427, 0.3666, 0.658], ["Y", 0.2868, 0.9802, 0.506]]}, "structure_after_r2scan": {"lattice_angstrom": [[11.106, 0.0, 0.0], [0.0, 11.106, 0.0], [0.0, 0.0, 32.201]], "sites_fractional": [["Si", 0.0178, 0.0003, 0.4377], ["Ge", 0.2335, 0.2176, 0.4414], ["Si", 0.0296, 0.5113, 0.4324], ["Ge", 0.229, 0.7297, 0.4209], ["Si", 0.5256, 0.0197, 0.4347], ["Ge", 0.7318, 0.2346, 0.4302], ["Si", 0.5116, 0.4961, 0.4257], ["Ge", 0.7191, 0.7141, 0.4296], ["Si", 0.1224, 0.3619, 0.3923], ["Ge", 0.3818, 0.1233, 0.392], ["Si", 0.1108, 0.8749, 0.3865], ["Ge", 0.3839, 0.6204, 0.3852], ["Si", 0.6231, 0.3671, 0.3843], ["Ge", 0.8866, 0.1215, 0.3933], ["Si", 0.6164, 0.8709, 0.3905], ["Ge", 0.8802, 0.6142, 0.3905], ["Si", 0.0013, 0.2456, 0.3463], ["Ge", 0.2469, 0.0009, 0.3465], ["Si", 0.9951, 0.7459, 0.3447], ["Ge", 0.2453, 0.4921, 0.3461], ["Si", 0.4968, 0.2466, 0.3442], ["Ge", 0.7504, 0.9977, 0.348], ["Si", 0.5024, 0.7512, 0.3439], ["Ge", 0.7484, 0.4976, 0.3445], ["Si", 0.1223, 0.125, 0.3018], ["Ge", 0.3778, 0.375, 0.3018], ["Si", 0.1223, 0.625, 0.3018], ["Ge", 0.3778, 0.875, 0.3018], ["Si", 0.6223, 0.125, 0.3018], ["Ge", 0.8778, 0.375, 0.3018], ["Si", 0.6223, 0.625, 0.3018], ["Ge", 0.8778, 0.875, 0.3018], ["Si", 0.0027, 0.0, 0.2587], ["Ge", 0.2472, 0.25, 0.2587], ["Si", 0.0027, 0.5, 0.2587], ["Ge", 0.2472, 0.75, 0.2587], ["Si", 0.5027, 0.0, 0.2587], ["Ge", 0.7472, 0.25, 0.2587], ["Si", 0.5027, 0.5, 0.2587], ["Ge", 0.7472, 0.75, 0.2587], ["Si", 0.1223, 0.375, 0.2156], ["Ge", 0.3778, 0.125, 0.2156], ["Si", 0.1223, 0.875, 0.2156], ["Ge", 0.3778, 0.625, 0.2156], ["Si", 0.6223, 0.375, 0.2156], ["Ge", 0.8778, 0.125, 0.2156], ["Si", 0.6223, 0.875, 0.2156], ["Ge", 0.8778, 0.625, 0.2156], ["Si", 0.0027, 0.25, 0.1725], ["Ge", 0.2472, 0.0, 0.1725], ["Si", 0.0027, 0.75, 0.1725], ["Ge", 0.2472, 0.5, 0.1725], ["Si", 0.5027, 0.25, 0.1725], ["Ge", 0.7472, 0.0, 0.1725], ["Si", 0.5027, 0.75, 0.1725], ["Ge", 0.7472, 0.5, 0.1725], ["Si", 0.1223, 0.125, 0.1293], ["Ge", 0.3778, 0.375, 0.1293], ["Si", 0.1223, 0.625, 0.1293], ["Ge", 0.3778, 0.875, 0.1293], ["Si", 0.6223, 0.125, 0.1293], ["Ge", 0.8778, 0.375, 0.1293], ["Si", 0.6223, 0.625, 0.1293], ["Ge", 0.8778, 0.875, 0.1293], ["Si", 0.9987, 0.0059, 0.0882], ["Ge", 0.2439, 0.2529, 0.0825], ["Si", 0.0007, 0.5028, 0.0853], ["Ge", 0.2539, 0.7445, 0.0859], ["Si", 0.5028, 0.0037, 0.0848], ["Ge", 0.7532, 0.2377, 0.0866], ["Si", 0.5048, 0.5042, 0.0865], ["Ge", 0.739, 0.7503, 0.0845], ["Si", 0.1242, 0.3918, 0.0382], ["Ge", 0.3815, 0.1288, 0.0384], ["Si", 0.1141, 0.871, 0.0498], ["Ge", 0.4029, 0.6402, 0.0394], ["Si", 0.6224, 0.3683, 0.0483], ["Ge", 0.9061, 0.1447, 0.0409], ["Si", 0.6231, 0.8865, 0.0393], ["Ge", 0.8721, 0.6237, 0.0423], ["Si", 0.0152, 0.3241, 0.9806], ["Ge", 0.2542, 0.9727, 0.0057], ["Si", 0.9806, 0.7703, 0.0047], ["Ge", 0.2759, 0.5145, 0.9967], ["Si", 0.4808, 0.2895, 0.0011], ["Ge", 0.7867, 0.9903, 0.0027], ["Si", 0.4884, 0.7923, 0.9914], ["Ge", 0.7671, 0.4614, 0.0033], ["Y", 0.4044, 0.6008, 0.6567], ["O", 0.3253, 0.0908, 0.8011], ["O", 0.7122, 0.3283, 0.8993], ["O", 0.4117, 0.296, 0.5808], ["O", 0.9861, 0.4641, 0.4764], ["Y", 0.6096, 0.6297, 0.5202], ["O", 0.5037, 0.4564, 0.9065], ["O", 0.4715, 0.7289, 0.704], ["Si", 0.2834, 0.6428, 0.8022], ["O", 0.072, 0.4103, 0.9425], ["Si", 0.7094, 0.6391, 0.6552], ["O", 0.2427, 0.6249, 0.7531], ["Y", 0.8469, 0.1736, 0.9149], ["O", 0.3483, 0.1469, 0.7179], ["O", 0.2719, 0.2296, 0.4964], ["O", 0.1407, 0.9489, 0.8245], ["O", 0.7352, 0.9997, 0.7627], ["O", 0.9448, 0.6936, 0.8142], ["O", 0.265, 0.7893, 0.4718], ["O", 0.6352, 0.111, 0.4459], ["Si", 0.2897, 0.7115, 0.515], ["Y", 0.3262, 0.355, 0.9113], ["Si", 0.7184, 0.3727, 0.7669], ["Y", 0.2146, 0.2408, 0.826], ["O", 0.9049, 0.7634, 0.5769], ["O", 0.781, 0.2656, 0.573], ["O", 0.2849, 0.5714, 0.9437], ["O", 0.4576, 0.9792, 0.4761], ["O", 0.5836, 0.0103, 0.6888], ["O", 0.2331, 0.0404, 0.5652], ["O", 0.8177, 0.4739, 0.7792], ["O", 0.7392, 0.0372, 0.9513], ["O", 0.1657, 0.6431, 0.5277], ["O", 0.7909, 0.0602, 0.8641], ["O", 0.2107, 0.4288, 0.5587], ["Y", 0.9026, 0.9414, 0.6379], ["O", 0.3532, 0.8556, 0.983], ["O", 0.5921, 0.4108, 0.7455], ["Y", 0.7994, 0.4501, 0.851], ["O", 0.9922, 0.2207, 0.5511], ["Y", 0.8299, 0.8735, 0.526], ["O", 0.2357, 0.5059, 0.6849], ["O", 0.554, 0.7934, 0.8507], ["O", 0.1711, 0.9677, 0.7388], ["O", 0.1732, 0.3975, 0.87], ["O", 0.4848, 0.159, 0.6409], ["Si", 0.0397, 0.6601, 0.8494], ["O", 0.5465, 0.7712, 0.9456], ["O", 0.3518, 0.9606, 0.659], ["O", 0.2326, 0.6334, 0.6049], ["O", 0.2503, 0.2224, 0.6354], ["Y", 0.4659, 0.3893, 0.8039], ["O", 0.3269, 0.78, 0.7973], ["O", 0.2217, 0.1753, 0.906], ["O", 0.9302, 0.1483, 0.628], ["O", 0.2935, 0.3518, 0.7761], ["O", 0.7165, 0.3019, 0.6588], ["Y", 0.651, 0.9308, 0.899], ["O", 0.7684, 0.258, 0.7414], ["O", 0.1339, 0.6113, 0.4383], ["O", 0.5228, 0.1845, 0.7687], ["O", 0.6089, 0.5927, 0.4481], ["Si", 0.8606, 0.9681, 0.7398], ["O", 0.7926, 0.5487, 0.5543], ["O", 0.5669, 0.4559, 0.5439], ["O", 0.3925, 0.2923, 0.8542], ["Y", 0.3771, 0.9239, 0.8384], ["O", 0.5417, 0.0306, 0.857], ["Y", 0.8796, 0.3795, 0.5216], ["Si", 0.1676, 0.6171, 0.7072], ["Si", 0.5759, 0.8145, 0.6035], ["O", 0.6403, 0.7908, 0.5594], ["O", 0.4597, 0.9532, 0.7591], ["Si", 0.6135, 0.3887, 0.9294], ["O", 0.8844, 0.8668, 0.9856], ["O", 0.0628, 0.7001, 0.9725], ["O", 0.4365, 0.4155, 0.4573], ["Si", 0.1583, 0.5607, 0.5699], ["Y", 0.6264, 0.835, 0.7265], ["O", 0.0866, 0.2436, 0.6978], ["Y", 0.6642, 0.1152, 0.8137], ["Y", 0.5821, 0.2434, 0.7012], ["O", 0.9455, 0.3194, 0.8782], ["O", 0.5543, 0.2749, 0.9566], ["O", 0.0837, 0.1547, 0.7856], ["O", 0.8364, 0.6002, 0.6324], ["Y", 0.1715, 0.0712, 0.6787], ["O", 0.7448, 0.7496, 0.4827], ["O", 0.869, 0.3492, 0.978], ["O", 0.3644, 0.3703, 0.9849], ["Y", 0.251, 0.3302, 0.7119], ["Si", 0.1185, 0.0993, 0.9283], ["O", 0.1765, 0.9854, 0.9548], ["O", 0.7219, 0.6399, 0.7042], ["Y", 0.3899, 0.4102, 0.5218], ["Si", 0.388, 0.2649, 0.6286], ["Y", 0.473, 0.651, 0.8894], ["O", 0.9069, 0.0524, 0.7015], ["O", 0.6024, 0.555, 0.6367], ["Si", 0.4881, 0.0141, 0.6513], ["O", 0.6779, 0.4916, 0.9581], ["O", 0.4017, 0.6195, 0.5133], ["Si", 0.6824, 0.7348, 0.8348], ["Si", 0.0469, 0.4147, 0.8924], ["O", 0.7765, 0.8159, 0.8625], ["O", 0.3936, 0.5682, 0.8234], ["O", 0.8468, 0.0227, 0.5714], ["Y", 0.9504, 0.9185, 0.851], ["O", 0.9607, 0.9558, 0.7774], ["O", 0.771, 0.3023, 0.4768], ["O", 0.5487, 0.9571, 0.6095], ["O", 0.4506, 0.7465, 0.6127], ["Y", 0.1871, 0.2229, 0.5655], ["O", 0.2214, 0.7331, 0.6816], ["O", 0.3371, 0.7912, 0.8872], ["O", 0.1404, 0.0754, 0.4542], ["O", 0.6795, 0.7815, 0.6404], ["O", 0.0351, 0.1886, 0.9594], ["O", 0.6997, 0.7419, 0.7853], ["O", 0.0878, 0.9322, 0.6387], ["Y", 0.2, 0.7669, 0.9319], ["Si", 0.103, 0.0126, 0.7811], ["O", 0.3097, 0.8256, 0.545], ["Y", 0.6486, 0.3872, 0.6007], ["O", 0.6798, 0.3241, 0.8145], ["Si", 0.8844, 0.1637, 0.5802], ["Y", 0.895, 0.2462, 0.6875], ["O", 0.1685, 0.6172, 0.8319], ["Y", 0.3221, 0.8267, 0.7307], ["O", 0.8402, 0.8415, 0.7153], ["O", 0.6725, 0.598, 0.8541], ["Y", 0.8684, 0.656, 0.7508], ["Y", 0.2521, 0.841, 0.6102], ["Si", 0.8872, 0.6201, 0.585], ["O", 0.984, 0.5414, 0.8754], ["O", 0.0281, 0.6078, 0.7162], ["O", 0.0113, 0.0474, 0.8999], ["O", 0.9512, 0.9411, 0.4771], ["O", 0.0558, 0.7686, 0.8825], ["O", 0.0125, 0.5435, 0.5795], ["Si", 0.4099, 0.0931, 0.7604], ["O", 0.4295, 0.3665, 0.6628], ["Y", 0.2834, 0.987, 0.5043]]}, "definitions": "The barrier for holes is the channel's valence edge less the insulator's, and that for electrons is the insulator's conduction edge less the channel's. By our own rule, the glass's valence edge passes over one filled level for every 20 anions, which in oxides usually puts it 0.2 to 0.7 eV under the highest, and with nitrogen can put it further. Its conduction edge passes over up to as many empty levels that are spread over fewer than ten atoms.", "run_times": ["r²SCAN and HSE06 on the channel's crystal in our DFT code (8 atoms): 40 s on 16 vCPUs (AMD EPYC).", "melt, quench and vibrations of the glass with PET-MAD, 6 runs (108 atoms): 786 to 2,354 s each on 4 vCPUs (AMD EPYC, Intel Xeon).", "r²SCAN relaxation of the glass in our DFT code, 6 runs (108 atoms): 112 to 362 s each on 16 vCPUs (AMD EPYC, Intel Xeon).", "levels of the glass in our DFT code, once with HSE06 and twice with dielectric-dependent PBE0, 6 runs (108 atoms): 221 to 355 s each on 16 vCPUs (AMD EPYC, Intel Xeon).", "melt and quench of the insulator on the channel with PET-MAD, 10 runs (231 atoms): 892 to 1,309 s each on 16 vCPUs (AMD EPYC).", "r²SCAN relaxation of the stack in our DFT code, 10 runs (231 atoms): 173 to 556 s each on 16 vCPUs (AMD EPYC, Intel Xeon)."]}